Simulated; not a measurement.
{"formula": "La2Ni3CuAs4", "space_group": "P-4m2", "property": "relaxed structure and formation energy", "method": {"name": "r²SCAN", "program": "dft", "known_error": "On compounds other than oxides and halides in our tests, it missed measured formation enthalpies by 0.06 eV per atom and volumes by 1.6% on average. Its competing phases and elements may have used any of our builds. Put on one zero, their energies agreed within 0.13 meV per atom in nine of ten, but about one magnetic run in fifty ended in another state."}, "notes": ["A learned potential took the relaxation's first steps, and DFT finished it. No distortion of lower symmetry was looked for, except any that an order of spins or orbitals brings, so the crystal may be unstable against one.", "In our tests the cohesive energies of 22 transition metals missed by 0.4 eV per atom on average, and a compound carries its elements' errors in proportion.", "The states at the Fermi level are averaged over about 0.1 eV.", "A label such as Ni1 counts that element's sites, in the structure's order.", "The formation energy is relative to double hcp La, ferromagnetic fcc Ni, fcc Cu and black As (not its usual form).", "Our list of phases has no other structure of this formula, so none was compared."], "structure": {"cell": {"a": 4.272, "c": 9.477}, "sites": [["La", "2g", 0, 0.5, 0.2496], ["Ni", "1a", 0, 0, 0], ["Ni", "2g", 0, 0.5, 0.6119], ["Cu", "1b", 0.5, 0.5, 0], ["As", "1c", 0.5, 0.5, 0.5], ["As", "1d", 0, 0, 0.5], ["As", "2g", 0, 0.5, 0.8673]], "relaxed_in": "r²SCAN", "before_relaxation": {"source": "a calculated one from the Alexandria database", "space_group": "P-4m2", "cell": {"a": 4.286, "c": 9.561}, "sites": [["La", "2g", 0, 0.5, 0.2494], ["Ni", "1a", 0, 0, 0], ["Ni", "2g", 0, 0.5, 0.614], ["Cu", "1b", 0.5, 0.5, 0], ["As", "1c", 0.5, 0.5, 0.5], ["As", "1d", 0, 0, 0.5], ["As", "2g", 0, 0.5, 0.8673]]}}, "values": {"formation_energy_eV_per_atom": -0.899, "energy_above_hull_meV_per_atom": 3, "cohesive_energy_eV_per_atom": 4.62, "band_gap_eV": 0.0, "states_at_fermi_level_per_eV_per_atom": 0.33, "unenhanced_sommerfeld_coefficient_mJ_per_K2_per_mol_of_atoms": 0.78, "density_g_per_cm3": 7.85, "volume_Å3_per_atom": 17.3, "magnetic_order": "none", "dimensions_of_bonding": 3, "is_polar": false, "nearest_neighbours_Å": {"Ni–As": 2.38, "Cu–As": 2.48, "La–Ni": 3.19}, "neighbours": {"La": "7 Ni (2 at 3.19, 4 at 3.29 and 1 at 3.43 Å), 2 Cu at 3.19 Å and 8 As (4 at 3.19 and 4 at 3.22 Å) [1 more As at 3.62 Å]", "Ni1": "4 As at 2.48 Å, 4 Cu at 3.02 Å and 4 La at 3.19 Å [NiAs₄ tetrahedron, angles 105 to 119°]", "Ni2": "5 As (4 at 2.38 and 1 at 2.42 Å) and 5 La (4 at 3.29 and 1 at 3.43 Å) [distorted NiAs₅ square pyramid]", "Cu": "4 As at 2.48 Å, 4 Ni at 3.02 Å and 4 La at 3.19 Å [CuAs₄ tetrahedron, angles 105 to 119°]", "As1 and As2": "4 Ni at 2.38 Å and 4 La at 3.19 Å", "As3": "3 Ni (1 at 2.42 and 2 at 2.48 Å), 2 Cu at 2.48 Å and 4 La at 3.22 Å"}, "shortest_distances_of_other_pairs_Å": {"Ni–Ni": 3.69}, "lowest_mixture_of_other_formulas": [{"formula": "LaNi2As2", "space_group": "Pnma", "share_of_atoms": 0.75, "formation_energy_eV_per_atom": -0.936, "structure_is_from": "our own calculations"}, {"formula": "LaCu2As2", "space_group": "Pnma", "share_of_atoms": 0.25, "formation_energy_eV_per_atom": -0.802, "structure_is_by_analogy": true}], "energy_above_that_mixture_meV_per_atom": 3}, "notes_on_the_results": {"notes": ["The hull is built from a list of measured and predicted phases of these elements, in the same method. Most of those were relaxed by a learned potential and then loosely by DFT, which in a few left the potential's cell as it was. Where a further search of such a phase's structure and magnetic order ended lower and lowers the hull, that result counts.", "Through its 8 As, La shares faces with 4 La and 5 Ni, edges with 4 La, 2 Ni and 2 Cu, and corners with 4 La, 8 Ni and 4 Cu. Through its 4 As, Ni1 shares edges with 4 La and 4 Cu, and corners with 8 La and 8 Ni (Ni–As–Ni 119 to 120°). Through its 5 As, Ni2 shares faces with 5 La, edges with 4 Ni, and corners with 4 La, 6 Ni (Ni–As–Ni 120 to 127°) and 2 Cu. Through its 4 As, Cu shares edges with 4 La and 4 Ni, and corners with 8 La, 4 Ni and 4 Cu (Cu–As–Cu 119°).", "The relaxed crystal is itself among the listed phases, one from Alexandria.", "No lower state came from starting with parallel or opposed spins."]}, "run_times": {"relaxation_and_ground_state": ["The learned potential PET-OMat, first guess at the structure, which DFT may not use (10 atoms): 8 s on 4 vCPUs (AMD EPYC).", "r²SCAN single point, 11 runs: from 13 s (10 atoms, 192 k-points, light settings) to 60 s (20 atoms, 98 k-points, spin-polarised, light settings) on 4 vCPUs (AMD EPYC), summing to 5.4 min.", "r²SCAN single point (20 atoms, 96 k-points, spin-polarised, light settings): 24 s on 16 vCPUs (AMD EPYC).", "r²SCAN relaxation (10 atoms, 216 k-points, 5 steps): 27 s on 4 vCPUs (AMD EPYC).", "r²SCAN single point with band energies (10 atoms, 294 k-points, bands at 144 k-points): 15 s on 16 vCPUs (AMD EPYC).", "Together these used 34 vCPU-minutes."]}}